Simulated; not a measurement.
{"formula": "HfFe4Pd", "space_group": "F-43m", "property": "relaxed structure and formation energy", "method": {"name": "r²SCAN", "program": "dft", "known_error": "On magnetic metals in our tests, it missed measured formation enthalpies by 0.08 eV per atom and volumes by 2% on average. Its competing phases and elements may have used any of our builds. Put on one zero, their energies agreed within 0.13 meV per atom in nine of ten, but about one magnetic run in fifty ended in another state."}, "notes": ["A learned potential took the relaxation's first steps, and DFT finished it. No distortion of lower symmetry was looked for, except any that an order of spins or orbitals brings, so the crystal may be unstable against one.", "The values with spin–orbit coupling rest on a further run, with no atom moved and the spins started along c. All the others leave it out.", "The hull is built from a list of measured and predicted phases of these elements, in the same method. Most of those were relaxed by a learned potential and then loosely by DFT, which in a few left the potential's cell as it was.", "In our tests the cohesive energies of 22 transition metals missed by 0.4 eV per atom on average, and a compound carries its elements' errors in proportion.", "The states at the Fermi level are averaged over about 0.1 eV.", "The formation energy is relative to hcp Hf, ferromagnetic bcc Fe and fcc Pd (ferromagnetic in r²SCAN, unlike the real metal; the moments lower that metal by about 10 meV per Pd atom).", "Our list of phases has no other structure of this formula, so none was compared.", "r²SCAN puts the magnetic metals Cr, Fe and Co too low in energy beside many of their compounds, so one that has been made can seem unstable, most of all where that element is among its competing phases. In our tests, the formation energies of CoSb, Co₂P, Zr₂Co, HfCo₂, FeGe, FeSi and Cr₃Si lay about 0.1 to 0.2 eV per atom above measured ones, but those of Pt's alloys with Cr or Fe (CrPt₃, FePt, FePt₃ and Fe₃Pt) lay about as far below.", "r²SCAN can give a metal moments that are too large, or that the real one lacks, and can choose the wrong order."], "structure": {"cell": {"a": 6.897}, "sites": [["Hf", "4a", 0, 0, 0], ["Fe", "16e", 0.6252, 0.6252, 0.6252], ["Pd", "4c", 0.25, 0.25, 0.25]], "relaxed_in": "r²SCAN", "before_relaxation": {"source": "a calculated one from the Alexandria database", "space_group": "F-43m", "cell": {"a": 6.879}, "sites": [["Hf", "4a", 0, 0, 0], ["Fe", "16e", 0.6257, 0.6257, 0.6257], ["Pd", "4c", 0.25, 0.25, 0.25]]}}, "values": {"formation_energy_eV_per_atom": -0.174, "energy_above_hull_meV_per_atom": 110, "cohesive_energy_eV_per_atom": 5.03, "band_gap_eV": 0.0, "states_at_fermi_level_per_eV_per_atom": 0.87, "unenhanced_sommerfeld_coefficient_mJ_per_K2_per_mol_of_atoms": 2.04, "density_g_per_cm3": 10.29, "volume_Å3_per_atom": 13.67, "magnetic_order": "ferromagnetic", "kind_of_order_is_decided_in_this_method": true, "net_moment_μB_per_formula_unit": 9.61, "formation_energy_with_spin_orbit_eV_per_atom": -0.176, "band_gap_with_spin_orbit_eV": 0.0, "states_at_fermi_level_with_spin_orbit_per_eV_per_atom": 0.85, "dimensions_of_bonding": 3, "is_polar": false, "nearest_neighbours_Å": {"Fe–Fe": 2.43, "Fe–Pd": 2.86, "Hf–Fe": 2.86}, "neighbours": {"Hf": "12 Fe at 2.86 Å and 4 Pd at 2.99 Å", "Fe": "6 Fe (3 at 2.43 and 3 at 2.44 Å), 3 Hf at 2.86 Å and 3 Pd at 2.86 Å [icosahedron]", "Pd": "12 Fe at 2.86 Å and 4 Hf at 2.99 Å"}, "lowest_mixture_of_other_formulas": [{"formula": "HfFe5", "space_group": "F-43m", "share_of_atoms": 0.667, "formation_energy_eV_per_atom": -0.133, "structure_is_by_analogy": true}, {"formula": "HfPd3", "space_group": "P6_3/mmc", "share_of_atoms": 0.222, "formation_energy_eV_per_atom": -0.881, "structure_is_from": "the Materials Project"}, {"formula": "Fe", "share_of_atoms": 0.111}], "energy_above_that_mixture_meV_per_atom": 110}, "run_times": {"relaxation_and_ground_state": ["The learned potential PET-OMat, first guess at the structure, which DFT may not use (6 atoms): 9 s on 4 vCPUs (Intel Xeon).", "r²SCAN single point, 2 runs (6 atoms, spin-polarised): 14 s (5×5×5 k-mesh) and 24 s (8×8×8 k-mesh, light settings) on 4 vCPUs (Intel Xeon).", "r²SCAN relaxation (6 atoms, 8×8×8 k-mesh, spin-polarised, 5 steps): 19 s on 4 vCPUs (Intel Xeon).", "r²SCAN relaxation, 2 runs (12 atoms, 256 k-points, spin-polarised): 19 s (6 steps) and 23 s (7 steps) on 16 vCPUs.", "r²SCAN single point, 9 runs: from 8 s (6 atoms, 8×8×8 k-mesh, light settings) to 58 s (12 atoms, 256 k-points, spin-polarised, light settings) on 4 vCPUs (Intel Xeon), summing to 4.7 min.", "r²SCAN single point (12 atoms, 500 k-points, spin-polarised): 12 s on 16 vCPUs (AMD EPYC).", "r²SCAN single point with band energies (6 atoms, 10×10×10 k-mesh, bands at 108 k-points, spin-polarised): 32 s on 4 vCPUs (Intel Xeon).", "r²SCAN single point with density of states (6 atoms, 6×6×6 k-mesh, 12×12×12 k-mesh for the density of states, spin-polarised): 18 s on 4 vCPUs (Intel Xeon).", "r²SCAN+SOC single point with density of states (6 atoms, 6×6×6 k-mesh, 12×12×12 k-mesh for the density of states): 19 s on 16 vCPUs (AMD EPYC).", "Together these used 46 vCPU-minutes."]}}